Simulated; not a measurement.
{"reaction": "BiH2Br → BiH + HBr", "what": "Reductive elimination of H–Br from bromodihydridobismuth, in the gas", "about": "Each species is calculated as one uncharged molecule in vacuum, in its lowest form found, whatever its form in a real solid, liquid or vapour. Molecules are chosen to fill series, and some have never been made.", "series": ["Reductive elimination of H–Br from MH2Br, in the gas", "Reductive elimination of H–X from BiH2X, in the gas"], "method": {"program": "The DFT code, in Gaussian basis sets, with all electrons and scalar relativity (X2C).", "structures": "Shapes, conformers and spins were searched with the learned potential OrbMol-v2. The lowest few of each spin were then relaxed in PBE0-D3(BJ), which also gave the harmonic vibrations. That used x2c-TZVPPall on C and H, and the energies' basis on other atoms.", "energies": "Single points on those structures, each with a search for lower electronic states, in x2c-TZVPPall (quadruple zeta from K on) with added diffuse functions, and with no counterpoise correction. Open shells are unrestricted, and so is a singlet where that lowers it. Each species has the spin that is lowest in ωB97M-V, which is the main method. ωB97M(2) is a double hybrid.", "CCSD(T)": "On restricted Hartree–Fock orbitals, in x2c-TZVPPall, plus MP2's change on going to x2c-QZVPPall with added diffuse functions. Hf to Hg instead have cc-pwCVTZ-PP and cc-pwCVQZ-PP, with core potentials. The valence is correlated, with any shells just under it, and the rest is frozen. It isn't extrapolated to a complete basis.", "thermal_terms": "An ideal gas at 1 bar, of rigid rotors with PBE0-D3(BJ)'s unscaled harmonic vibrations. The entropy of modes under about 100 cm⁻¹ is damped by Grimme's formula. Only one conformer counts, so entropies and free energies of floppy molecules are rough. All the methods share these terms, and the spin–orbit shift.", "charges_and_bond_orders": "Intrinsic charges and spin populations come from the DFT code's own form of intrinsic atomic orbitals, and bond orders are Wiberg–Mayer indices in similar orbitals.", "spin_orbit_coupling": "Its shift is that of self-consistent two-component PBE0, in a triple-zeta basis with spin–orbit core potentials on heavy atoms. A light degenerate radical has its first-order lowering instead, and a free F, Cl or Br atom has its hydride's shift plus that lowering (an atom's from the DFT code's built-in PBE atom)."}, "check_against_measurements": "This reaction counts as unchecked, as the check had too few cases like it. On 16 measured enthalpies of reductive elimination (of H2, CH4, SiH4 or a halogen, mostly from groups 13 and 14), ωB97M-V is off by a mean of 11 kJ/mol (3.7%), and passes the marks that were set beforehand.", "check_of_the_search": "Of 139 random reactions that were searched again, with 2.5 times the effort and other random starts, 0 of 263 species and 2 of 32 saddles came out over 4 kJ/mol lower. The largest fall in a barrier was 41 kJ/mol (13%). The reaction enthalpies moved by a mean of 0.1 kJ/mol (0.04%). That leaves out 1 whose repeat hadn't ended.", "doubts": ["BiH has a degenerate ground state, whose spin–orbit lowering (about 30 kJ/mol to first order) is treated only roughly, and may be missed in part or wholly. Every method shares that error.", "Some of these results are doubtful; see the notes after them."], "products_less_reactants": {"enthalpy_at_298_K_kJ_per_mol": {"ωB97M-V": 89.5, "PBE0-D3(BJ)": 98.4, "r²SCAN-D4": 93.2, "ωB97M(2)": 92.3, "CCSD(T)": 86.4}, "agreement": "The 5 values agree on its sign. They span 12 kJ/mol, or 13% of ωB97M-V's.", "its_parts_kJ_per_mol": {"ωB97M-V electronic energy": 135.3, "spin–orbit shift": -43.0, "PBE0-D3(BJ) zero-point energy": -7.6, "heating to 298 K": 4.8}, "PBE0-D3(BJ)_entropy_at_298_K_J_per_mol_K": 114, "ωB97M-V_Gibbs_energy_at_1_bar_kJ_per_mol": {"298 K": 56, "500 K": 33, "700 K": 10}, "D3(BJ)_dispersion's_part_of_PBE0's_value_kJ_per_mol": 5.4}, "barrier": {"path": "One step, in the reactant's spin, in which a hydrogen moves from the centre to the ligand, which leaves. No other mechanism was searched, and one may be faster. No saddle in the product's spin was searched, nor the crossing to it, so the real rate may be higher or lower by powers of ten.", "search": "It's the lowest found in 16 tries with the learned potential OrbMol-v2, refined in ωB97M-V. It was followed downhill to both sides in ωB97M-V too.", "check_against_measurements": "This reaction counts as unchecked, as the check had too few cases like it. A check on 9 measured activation energies (of β-hydride elimination from alkyls of B, Al and Ga, and of the decay of SiH4, Si2H6 and GeH4) missed its marks, as only 5 gave a saddle in PBE0. With ωB97M-V added for such saddles, 9 of the same cases give one, and ωB97M-V is off by a mean of 10 kJ/mol (6.3%), and most on Si2H6, whose saddle lies under its products. Its changes between like molecules are 83% off, and too few are clear for a verdict.", "notes": ["PBE0-D3(BJ) gave no saddle here that could be followed down to both sides, so for this barrier the structures and vibrations of the saddle and the reactants are ωB97M-V's.", "The saddle is a singlet, and leads to products of that spin or to their complex. Reaching the triplet product needs a change of spin, and a saddle in that spin may lie lower."], "from_the_separate_reactants_to_the_saddle_without_tunnelling": {"enthalpy_at_298_K_kJ_per_mol": {"ωB97M-V": 133.0, "PBE0-D3(BJ)": 129.2, "r²SCAN-D4": 126.6, "ωB97M(2)": 138.1, "CCSD(T)": 134.3}, "agreement": "The 5 values agree on its sign. They span 12 kJ/mol, or 9% of ωB97M-V's.", "its_parts_kJ_per_mol": {"ωB97M-V electronic energy": 188.4, "spin–orbit shift": -46.9, "ωB97M-V zero-point energy": -8.8, "heating to 298 K": 0.2}, "ωB97M-V_entropy_at_298_K_J_per_mol_K": 8, "ωB97M-V_Gibbs_energy_at_1_bar_kJ_per_mol": {"298 K": 131, "500 K": 129, "700 K": 128}, "D3(BJ)_dispersion's_part_of_PBE0's_value_kJ_per_mol": -0.1}, "saddle_in_ωB97M-V_with_PBE0's_charges_and_orders": {"imaginary_wavenumber_cm⁻¹": 488, "breaking": [{"bond": "Bi–H", "length_Å": 2.146, "order": 0.37}, {"bond": "Bi–Br", "length_Å": 2.986, "order": 0.54}], "forming": [{"bond": "Br–H", "length_Å": 1.553, "order": 0.61}], "moving_hydrogen's_intrinsic_charge_e": 0.11, "centre's_intrinsic_charge_e": 0.14, "atoms_Å": "Bi 0.000 0.000 0.000; H -0.435 1.494 0.858; H 1.670 1.079 -0.806; Br 2.836 0.910 0.206"}}, "rates": {"method": "Transition-state theory for this one path, with no tunnelling or recrossing. It's capped where the step or its reverse would outrun the collisions of hard spheres 5 Å across. No saddle in the product's spin was searched, nor the crossing to it, so the real rate may be higher or lower by powers of ten. It's the forward rate alone, in the high-pressure limit, so a small molecule at a reactor's pressure can be far slower, and a surface far faster. The rates aren't checked against measurements, and an error of 10 kJ/mol changes one 8-fold at 300 °C. The methods share their entropies, whose error can be tenfold too, and isn't in the spread.", "200 °C": {"log10_of_the_rate_per_s": {"ωB97M-V": -1.3, "PBE0-D3(BJ)": -0.8, "r²SCAN-D4": -0.6, "ωB97M(2)": -1.8, "CCSD(T)": -1.4}, "spread_across_methods_in_powers_of_ten": 1.3, "in_ωB97M-V": {"set_by": "the saddle", "ΔH_kJ_per_mol": 133, "log10_of_the_prefactor_of_exp(−ΔH/RT)_per_s": 13.4}}, "300 °C": {"log10_of_the_rate_per_s": {"ωB97M-V": 1.4, "PBE0-D3(BJ)": 1.7, "r²SCAN-D4": 1.9, "ωB97M(2)": 0.9, "CCSD(T)": 1.2}, "spread_across_methods_in_powers_of_ten": 1.0, "in_ωB97M-V": {"set_by": "the saddle", "ΔH_kJ_per_mol": 132, "log10_of_the_prefactor_of_exp(−ΔH/RT)_per_s": 13.4}}, "400 °C": {"log10_of_the_rate_per_s": {"ωB97M-V": 3.2, "PBE0-D3(BJ)": 3.5, "r²SCAN-D4": 3.7, "ωB97M(2)": 2.8, "CCSD(T)": 3.1}, "spread_across_methods_in_powers_of_ten": 0.9, "in_ωB97M-V": {"set_by": "the saddle", "ΔH_kJ_per_mol": 132, "log10_of_the_prefactor_of_exp(−ΔH/RT)_per_s": 13.5}}}, "species": [{"species": "BiH2Br", "name": "bromodihydridobismuth", "formula": "H2BiBr", "spin": "singlet", "starts_relaxed": {"by the learned potential": 16, "by DFT, until clearly higher": 3}, "in_PBE0-D3(BJ)": {"bonds_to_the_centre": [{"ligand": "H", "count": 2, "distances_Å": {"Bi–H": 1.79}, "bond_order": 0.97, "relaxed_force_constant_N_per_m": 196, "ligand's_intrinsic_charge_e": -0.1}, {"ligand": "Br", "count": 1, "distances_Å": {"Bi–Br": 2.599}, "bond_order": 0.89, "relaxed_force_constant_N_per_m": 166, "ligand's_intrinsic_charge_e": -0.35}], "angles_degrees": {"Br–Bi–H": [94], "H–Bi–H": [90]}, "centre's_charge_e": {"intrinsic": 0.55, "Bader": 1.03}, "dipole_moment_D": 3.07, "highest_filled_level_eV": -7.59, "orbital_gap_eV": 5.53, "zero_point_energy_kJ_per_mol": 34.3, "entropy_at_298_K_J_per_mol_K": 299, "strongest_harmonic_infrared_bands_[cm⁻¹,km/mol]": [[221, 17], [540, 1], [552, 33], [771, 19], [1825, 403]], "atoms_Å": "Bi 0.000 0.000 0.000; H -0.862 1.298 0.881; H 0.220 1.106 -1.390; Br 2.307 0.578 1.049"}}, {"species": "BiH", "name": "bismuth monohydride", "formula": "HBi", "spin": "triplet", "⟨S²⟩_in_ωB97M-V": 2.005, "spins_tried": ["singlet", "triplet"], "starts_relaxed": {"by the learned potential": 18, "by DFT, until clearly higher": 2}, "in_PBE0-D3(BJ)": {"bonds_to_the_centre": [{"ligand": "H", "count": 1, "distances_Å": {"Bi–H": 1.792}, "bond_order": 0.99, "relaxed_force_constant_N_per_m": 194, "ligand's_intrinsic_charge_e": -0.09}], "centre's_charge_e": {"intrinsic": 0.09, "Bader": 0.29}, "centre's_intrinsic_spin_population": 2.06, "dipole_moment_D": 0.66, "highest_filled_level_eV": -6.15, "orbital_gap_eV": 3.42, "zero_point_energy_kJ_per_mol": 10.8, "entropy_at_298_K_J_per_mol_K": 214, "strongest_harmonic_infrared_bands_[cm⁻¹,km/mol]": [[1811, 232]], "atoms_Å": "Bi 0.000 0.000 0.000; H -0.210 0.771 1.604"}}, {"species": "HBr", "name": "hydrogen bromide", "formula": "HBr", "smiles": "Br", "spin": "singlet"}], "notes_on_the_results": {"doubts": ["In ωB97M-V, the saddle is a mixture of spins (⟨S²⟩ is 0.22, against 0.00 for a pure singlet), and its energy isn't corrected for that."]}, "run_times": ["search over shapes, conformers and spins, with the learned potential OrbMol-v2, 3 runs (2 to 4 atoms): 10 to 16 s each on 4 vCPUs (AMD EPYC).", "PBE0-D3(BJ) relaxations and vibrations, in the DFT code, 3 runs (2 to 4 atoms): 6 to 198 s each on 4 vCPUs (AMD EPYC).", "single points in four functionals, with PBE0's charges and bond orders, in the DFT code, 5 runs (2 to 4 atoms): 10 to 110 s each on 4 vCPUs (AMD EPYC).", "PBE0 single points without and with spin–orbit coupling, in the DFT code, 5 runs (2 to 4 atoms): 3 to 24 s each on 4 vCPUs (AMD EPYC).", "CCSD(T) in a triple-zeta basis, and MP2 in a quadruple-zeta one, in the DFT code, 3 runs (4 atoms): 18 to 24 s each on 8 vCPUs (AMD EPYC).", "CCSD(T) in a triple-zeta basis, and MP2 in a quadruple-zeta one, in the DFT code, 2 runs (2 atoms): 3 to 8 s each on 4 vCPUs (AMD EPYC).", "search for the saddle point, with the learned potential OrbMol-v2 (4 atoms): 42 s on 4 vCPUs (AMD EPYC).", "PBE0-D3(BJ) saddle search and vibrations, in the DFT code (4 atoms): 173 s on 4 vCPUs (AMD EPYC).", "ωB97M-V saddle search, relaxations and vibrations, in the DFT code (4 atoms): 1,283 s on 4 vCPUs (AMD EPYC)."]}